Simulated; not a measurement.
{"formula": "AgTe5", "space_group": "Cmcm", "property": "one free layer's structure and bands, and the energy to peel it off the crystal", "method": {"name": "r²SCAN+rVV10", "program": "dft", "known_error": "In our tests its exfoliation energies lay within the wide scatter of measurements for three crystals and 35% under the one measurement for a fourth, and of gapless layers only graphene has been compared, whose work function it put 0.3 eV too low."}, "notes": ["Energies are for each Å² that the layer has in the crystal.", "The layer's values leave out spin–orbit coupling.", "The shortest contact between the crystal's layers is Te–Te.", "The layer was relaxed with about 14 Å of vacuum between its images, keeping its symmetry, and wasn't tested for distortions or unstable vibrations. Its cell is converged to about 0.3% by its stress, with any steps made between relaxations in fixed cells.", "The space group and the ground state are the bulk crystal's, as are the sizes of the errors in the later notes, though their warnings about the method hold for the layer too."], "values": {"exfoliation_energy_meV_per_Å2": 29.6, "exfoliation_energy_meV_per_atom": 129, "layer_band_gap_eV": 0.0, "layer_states_at_fermi_level_per_eV_per_atom": 0.44, "layer_work_function_eV": 4.95, "layer_magnetic_order": "none", "layer_thickness_between_outermost_nuclei_Å": 4.22, "layer_strain_when_freed_percent": {"least": -6.0, "greatest": -0.7}, "layer_spacing_in_the_crystal_Å": 6.73, "shortest_contact_between_layers_Å": 3.27}, "structure": {"free_layer": {"layer_group_in_its_standard_setting": "cmmm", "cell": {"a": 5.046, "b": 5.046, "gamma": 106.2}, "columns": ["element", "x", "y", "height_Å"], "atoms": [["Ag", 0.0, 0.0, 0.0], ["Te", 0.2387, 0.7613, -2.112], ["Te", 0.7613, 0.2387, -2.112], ["Te", 0.5, 0.5, 0.0], ["Te", 0.2387, 0.7613, 2.112], ["Te", 0.7613, 0.2387, 2.112]], "relaxed_in": "r²SCAN+rVV10"}, "bulk_crystal": {"cell": {"a": 6.099, "b": 8.587, "c": 13.457}, "sites": [["Ag", "4c", 0, 0.1241, 0.25], ["Te", "4c", 0, 0.6183, 0.25], ["Te", "8f", 0, 0.1151, 0.5968], ["Te", "8f", 0, 0.3628, 0.0979]], "relaxed_in": "r²SCAN+rVV10", "starting_structure": "a calculated one from the Alexandria database"}}, "ground_state": {"method": "r²SCAN+rVV10", "program": "dft", "energy_above_hull_meV_per_atom": 22, "magnetic_order": "none"}, "run_times": {"this_property": ["r²SCAN+rVV10 single point, 9 runs: from 15 s (6 atoms, 121 k-points, spin-polarised, cell with vacuum) to 57 s (12 atoms, 605 k-points) on 16 vCPUs, summing to 5.4 min.", "r²SCAN+rVV10 single point, 2 runs (6 atoms, 121 k-points, cell with vacuum): 19 to 29 s each on 4 vCPUs (Intel Xeon).", "r²SCAN+rVV10 relaxation in a fixed cell, 7 runs (6 atoms, 121 k-points, cell with vacuum): from 10 s (5 steps) to 24 s (4 steps) on 16 vCPUs, summing to 97 s.", "r²SCAN+rVV10 single point with band energies (6 atoms, 121 k-points, bands at 126 k-points, cell with vacuum): 49 s on 16 vCPUs (Intel Xeon).", "Together these used 2.1 vCPU-hours."]}}